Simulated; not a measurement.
{"formula": "Ti2Fe3Zn", "space_group": "P6_3/mmc", "property": "orbital make-up of the electronic states", "method": {"name": "r²SCAN, with Löwdin's projections of the states", "program": "our DFT code", "known_error": "In our tests on 61 crystals, our DFT code and VASP agreed within 0.05 eV on a centre and 1 point on a share nine times in ten, but another choice of orbitals often changes a share by 10 to 60% of itself, and typically moves a centre by 0.1 eV, or by 0.3 for an early metal's d and 0.7 for a metal's p."}, "notes": ["Our DFT code projects the states on free atoms' orbitals, made orthogonal by Löwdin's method, and our own script averages over energy, so counts and shares are approximate.", "A shell's centre is the mean energy of the middle 80% of its filled states, over all its element's atoms, and its marks are the means around their 10% and 90% points. Its count includes its share of the bonds, so a formally empty shell has one too.", "In our tests against measurement (in arXiv:1505.05245 and arXiv:2007.11150), r²SCAN put the d states of Zn and Cd 1.6 to 3.2 eV too high.", "Energies are from the Fermi level, and states are counted down to −12 eV, or −17 for Ti 3d and Zn 3d. A shell may have gaps between its marks, so its centre is a mean and needn't be a level. Weight in a distant band can pull a mark far out, and the centre too.", "Densities of states are of both spins, and are converged to about 5%, except beside narrow peaks and in dips. Those at the Fermi level are averaged over about 0.1 eV, so beside a steep edge they take in its tail.", "The rest of the states lies in shells that aren't named, such as most elements' outer s, or in no orbital, as between the atoms. Most metals' empty p shells aren't projected on, so their neighbours' counts and shares take in part of that weight.", "The remaining notes are on the crystal's structure and ground state.", "r²SCAN puts the magnetic metals Cr, Fe and Co too low in energy beside many of their compounds, so one that has been made can seem unstable, most of all where that element is among its competing phases.", "r²SCAN can give a metal moments that are too large, or that the real one lacks, and can choose the wrong order."], "values": {"filled_shells": {"Ti 3d": {"electrons_per_atom": 2.9, "centre_eV": -1.72, "lower_mark_eV": -4.0, "upper_mark_eV": -0.3}, "Fe 3d": {"electrons_per_atom": 6.9, "centre_eV": -2.31, "lower_mark_eV": -4.0, "upper_mark_eV": -0.7}, "Zn 3d": {"electrons_per_atom": 9.9, "centre_eV": -7.38, "lower_mark_eV": -7.5, "upper_mark_eV": -7.1}}, "states_at_the_fermi_level_per_eV_per_atom": 0.72, "mean_states_per_eV_per_atom_in_ranges_from_the_fermi_level": {"−1.5 to 0 eV": 1.08, "−0.3 to 0 eV": 0.93, "0 to 0.3 eV": 0.59, "0 to 1.5 eV": 0.97}, "shares_at_the_fermi_level_percent": {"Fe 3d": 42, "Ti 3d": 34, "Zn 3d": 1, "the rest": 23}, "states_at_the_fermi_level_per_eV_per_atom_of_its_element": {"Ti 3d": 0.74, "Fe 3d": 0.61, "Zn 3d": 0.031}}, "structure": {"cell": {"a": 4.812, "c": 8.029}, "sites": [["Ti", "4f", "1/3", "2/3", 0.0661], ["Fe", "6h", 0.8289, 0.6578, 0.25], ["Zn", "2a", 0, 0, 0]], "relaxed_in": "r²SCAN", "starting_structure": "a calculated one from the Open Quantum Materials Database"}, "ground_state": {"method": "r²SCAN", "program": "our DFT code", "energy_above_hull_meV_per_atom": 67, "magnetic_order": "ferrimagnetic"}, "notes_on_the_results": {"notes": ["Within 1.5 eV of the Fermi level the density of states, per eV and atom and averaged over about 0.1 eV, is highest (1.95) at +1.35 eV. Within 1.5 eV of the Fermi level it is lowest (0.41) at +0.35 eV."]}, "run_times": {"this_property": ["Our DFT code, r²SCAN single point with density of states (12 atoms, 405 k-points, 2,048-point k-mesh for the density of states, spin-polarised): 58 s on 16 vCPUs (Intel Xeon)."]}}